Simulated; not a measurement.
{"formula": "Rb3CeAc3O8", "space_group": "R-3m", "property": "effective masses", "method": {"name": "r²SCAN without spin–orbit coupling or phonons, as the bare bands' conductivity masses, averaged over each edge's carriers at 300 K", "program": "The DFT code and BoltzTraP2 26.3.1"}, "notes": ["A carrier's mass is the harmonic mean over directions.", "The distance to the next band is the least at one k-point, among the states within 0.1 eV of the edge.", "A density-of-states mass gives the effective density of states at 300 K, and can lie under the conductivity mass where a band isn't parabolic.", "Spin–orbit coupling on its heavy atoms can change the masses markedly.", "Values are capped at 50 mₑ. A heavier mass is only rough, and the interpolation's noise can make it far too light.", "Coordinates of k are in the reciprocal axes of the conventional cell.", "The remaining notes are on the crystal's structure and ground state.", "The gap in r²SCAN is typically 20 to 30% too narrow, by our tests.", "With spin–orbit coupling a gap in r²SCAN is usually too narrow, so it needn't be nearer the real one than the gap without."], "caution": "Some of these results are doubtful; see the notes after them.", "values": {"electron_mass_mₑ": "over 50", "electron_masses_by_direction_mₑ": {"in the ab plane": "over 50", "along c": "over 50"}, "electron_density_of_states_mass_mₑ": 33, "effective_density_of_conduction_states_at_300_K_per_cm3": 4.7e+21, "conduction_bottom_at": "zone-boundary point k = (0, 0.5, 1)", "distance_to_the_next_conduction_band_eV": 0.23, "hole_mass_mₑ": 1.8, "hole_masses_by_direction_mₑ": {"in the ab plane": 1.5, "along c": 3.3}, "hole_density_of_states_mass_mₑ": 3.6, "effective_density_of_valence_states_at_300_K_per_cm3": 1.7e+20, "valence_top_at": "Γ", "distance_to_the_next_valence_band_eV": 0.0}, "structure": {"cell": {"a": 7.601, "c": 19.767}, "sites": [["Rb", "9d", 0.5, 0, 0.5], ["Ce", "3a", 0, 0, 0], ["Ac", "9e", 0.5, 0, 0], ["O", "6c", 0, 0, 0.2716], ["O", "18h", 0.152, 0.848, 0.0565]], "relaxed_in": "r²SCAN", "starting_structure": "a calculated one from the Alexandria database"}, "ground_state": {"method": "r²SCAN", "program": "dft", "energy_above_hull_meV_per_atom": 34, "magnetic_order": "none"}, "notes_on_the_results": {"notes": ["Electrons, whose edge lies at the zone-boundary point k = (0, 0.5, 1): 620 mₑ in the ab plane and 230 along c, with a harmonic mean of 390. Their density-of-states mass, with all bands and valleys, is 32.9 mₑ. At the edge's own wavevector, the next band lies 0.24 eV higher. Among the states within 0.1 eV of the edge, that vertical distance falls to about 0.23 eV.", "Two bands meet at the valence top, to within 5 meV.", "The conduction band may be cerium's 4f, which r²SCAN misplaces."], "on_the_method": {"known_error": "We have no test on bands as narrow as its electrons', whose masses depend strongly on the functional, and whose real carriers often hop as small polarons."}}, "run_times": {"this_property": ["r²SCAN single point with band energies, 2 runs (15 atoms, 3×3×3 k-mesh): 14 s (bands at 1 k-point) and 24 s (bands at 28 k-points) on 4 vCPUs (Intel Xeon).", "r²SCAN single point with band energies, 4 runs (15 atoms, 3×3×3 k-mesh): from 16 s (bands at 123 k-points) to 58 s (bands at 320 k-points) on 16 vCPUs (Intel Xeon), summing to 2.5 min.", "BoltzTraP2, band interpolation and Boltzmann transport (15 atoms, 12 bands, 259 irreducible k-points): 6 s on 4 vCPUs (Intel Xeon).", "Together these used 44 vCPU-minutes."]}}